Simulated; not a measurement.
{"property": "binding of a point defect to a dislocation", "host": "InP", "host_structure": "zinc-blende", "dislocation": "30° Shockley partial", "burgers_vector": "1/6⟨112⟩, 2.41 Å long", "line": "⟨110⟩", "glide_plane": "{111}", "core": "P core", "form": "glide set, with its core atoms paired along the line", "defect": "C in place of P", "series": ["Substitutes for P, and its vacancy, at the 30° Shockley partial (P core) in InP, by defect", "C in place of P at the dislocations of InP, by dislocation"], "definition": "The defect's energy in the perfect crystal less that at its best place found at the core, each over the same cell without it, so that a positive value means attraction. The defect is defined by the atoms added and removed, and may take any shape. The main value has the Fermi level at the middle of each method's own gap, and on each side the charge that HSE06 makes stable there, among those found. The cores' own bands keep their filling.", "cell": "A periodic cell of 576 atoms, 16.7 Å long along the line, has two straight dislocations of opposite sign, joined by a ribbon of intrinsic stacking fault. Each lies 20 Å from the nearest other, and the cell was strained to cancel its mean stress, except along the line. The two cores are chemically unlike, and can carry opposite charges, which shifts each one's electrostatic potential. One dislocation takes the defect.", "method": "Plane-wave PAW DFT in our DFT code, at 0 K, with no vibrations or spin–orbit coupling. Every run has a cutoff of 330 eV (the middle of its fade, and below the program's default for many elements) and Gaussian smearing of 0.01 eV. r²SCAN relaxed the structures, at its own lattice. The values in HSE06 and a dielectric-dependent r²SCAN hybrid (10.3% exact exchange, which is 1/ε∞ in r²SCAN) are single points on those. Each supercell's energy follows our DFT code's search for lower electronic states, magnetic ones included. The reference is a perfect supercell of 576 atoms with the same length along the line. Forces are under 0.02 eV/Å, at the k-point (¼, ¼, ¼). Charged cells have Kumagai and Oba's correction, with r²SCAN's static permittivity (a mean of 12.7), and the two cells are aligned by the potential at the atoms farthest from the cores. A charge counts only where our own test finds its carriers bound to the defect, and not spread through the cell or along a core. A carrier that only a hybrid's own relaxation would trap is missed.", "search": "At the core the learned potential PET-MAD made 64 relaxations, from unlike sites and from random leaps. At each charge of the main search another learned potential relaxed 44 starts. DFT relaxed 12 structures: the lowest of those and some sites picked for their strain or bonding, and at other charges its own lowest and some with a bond opened. The perfect crystal was searched likewise, with 3 in DFT.", "known_errors": "This kind of calculation missed its small check against measurements. In Si, r²SCAN binds neutral O 44% and neutral B 90% more strongly than measured, and neutral Au 53% more weakly, though measurements average over sites. A weaker check of sites, mostly against images of nitride alloys, passed with 9 of 10: in eight cases in GaN, AlN and diamond (four from one experiment) r²SCAN puts the solute on the observed side of the core, as its size alone would, and in GaN it picks the dislocation that gathers more Al, but not the one that gathers more Mg. Binding energies in other hosts, and the charge levels, are unchecked. In 15 repeats, a cell with 1.8 times the atoms changed r²SCAN's binding by 0.025 eV (3%) on average, and by up to 0.08 eV (20%) for a charged dopant in GaAs. In 5, a longer line changed it by 0.016 eV (1%) on average. In 29 random cases, two searches from different seeds, one twice as wide and neither with exchanges of atoms, gave main values within 0.05 eV in 25. For a vacancy and an interstitial in SiC they differed by 0.6 and 0.7 eV (19 and 66%). In 6 cases the energy at some charge differed by over 0.1 eV, so the other charges and the levels are less sure. On 67 bindings in 14 semiconductors, r²SCAN in VASP differed by 0.024 eV (2%) on average, and at most by 0.18 eV (43%), for Cu in InP. That leaves out five in which VASP ended in another spin state, and those in which it gave no value. In 58 tests of r²SCAN, PBEsol and RPBE on small cells, these settings gave forces within 0.5% of those at 600 eV with the default cores.", "doubts": ["A charged defect's binding here includes the electrostatic potential of a charged line, which depends on the distance to the other core, and in a real crystal on its screening."], "charge": {"at_the_core": -1, "in_the_perfect_crystal": -1}, "binding_energy_eV": {"r²SCAN": 0.37, "HSE06": 0.4, "dielectric-dependent r²SCAN hybrid": 0.4}, "agreement": "All find attraction. They span 0.03 eV, or 8% of their mean size.", "by_charge": {"+1": {"r²SCAN at the core": "changes the other dislocation's bonds, probably by passing carriers to it", "r²SCAN in the perfect crystal": "leaves holes in a band"}, "0": {"r²SCAN at the core": "leaves holes in a band", "r²SCAN in the perfect crystal": "leaves holes in a band"}, "−1": {"r²SCAN at the core": "4 In at 2.18–2.20 Å, 0.0 μB", "r²SCAN in the perfect crystal": "4 In at 2.22 Å, 0.0 μB", "binding_eV": {"r²SCAN": 0.37, "HSE06": 0.4}}}, "charge_levels": {"about": "Transitions between the charges that count, in eV above the perfect crystal's valence edge, so with no shallow, hydrogen-like ones. HSE06 has only the charges that r²SCAN makes stable in or near its gap, at the core or in the crystal. The core's are given only within the window in which the clean core stays neutral, as judged by the clean array's bands and by opening a bond to trap two carriers.", "r²SCAN": {"crystal's_gap": 1.03, "in_the_perfect_crystal": "none found", "window": [0.49, 0.99], "at_the_core": "none found", "binding_eV_with_the_Fermi_level_at_the_window's_ends": [0.37, 0.37]}, "HSE06": {"crystal's_gap": 1.36, "in_the_perfect_crystal": "none found", "window": [0.55, 1.29], "at_the_core": "none found", "binding_eV_with_the_Fermi_level_at_the_window's_ends": [0.4, 0.4]}}, "by_place": {"about": "r²SCAN's binding at each unlike place that it relaxed, with the charge −1 there and in the perfect crystal.", "columns": ["x from the core's middle (Å)", "y", "the clean site's volume (% over the crystal's)", "nearest atoms", "binding (eV)"], "rows": [[1.0, -3.9, -5.0, "4 In at 2.18–2.20 Å", 0.37], [3.3, -0.4, -4.6, "4 In at 2.19–2.22 Å", 0.31], [-3.8, -0.3, -4.6, "4 In at 2.18–2.22 Å", 0.28], [-0.2, -0.6, -3.5, "1 P + 3 In at 1.88–2.31 Å", 0.24], [10.1, 9.9, 0.0, "4 In at 2.22 Å", 0.01, "between the dislocations"], [-2.1, 3.0, 5.9, "4 In at 2.24–2.26 Å", -0.11]]}, "structures_in_r²SCAN": {"about": "Of the main states. Atoms are given in Å from the guest, with z along the line, and at the core y normal to {111}. The crystal's nearest neighbours are 2.56 Å apart. A Löwdin charge depends on its basis, and suits only a comparison of the two places.", "clean_core": {"period_ang": 8.35, "in_8.35_ang_of_line": {"rings_of_3_4_5_or_7_atoms": {"5": 3}, "atoms_without_their_four_usual_neighbours": {"P bonded to 3 In and 1 P": 2}}, "shortest_and_longest_bonds_ang": {"In–P": [2.51, 2.68], "P–P": [2.24, 2.24]}, "least_and_greatest_bond_angle_deg": [89, 127]}, "at_the_core": {"ang_from_the_core's_middle": 4.0, "side": "the extra half-plane's (compressed)", "clean_site's_Voronoi_volume_percent_over_the_crystal's": -5.0, "clean_site's_neighbours": {"In": 4}, "electron's_potential_energy_at_the_clean_site_over_the_far_atoms'_eV": 0.05, "nearest_atoms": "4 In at 2.18–2.20 Å", "ang_off_its_site": 0.05, "host_atoms_that_moved_over_0.3_bonds": 0, "Lowdin_charge_e": -0.85, "moment_added_to_the_cell_muB": 0.0, "charge_correction_eV": 0.05, "atoms": ["C 0.00 0.00 0.00", "In -0.01 -2.18 0.01", "In -1.13 0.78 -1.71", "In 2.03 0.84 -0.15", "In -1.07 0.78 1.77", "P -1.20 3.33 1.15", "P -1.25 3.34 -1.09", "P 3.45 0.17 1.90", "P 1.13 -3.19 2.08", "P 1.14 -3.19 -2.08", "P -2.39 -3.20 0.14", "P -3.60 0.12 -1.82", "P -0.15 0.25 -4.09", "P 3.45 0.18 -2.23", "P 2.30 3.45 -0.34", "P -0.15 0.25 4.15", "P -3.54 0.14 2.27"]}, "in_the_perfect_crystal": {"nearest_atoms": "4 In at 2.22 Å", "ang_off_its_site": 0.0, "host_atoms_that_moved_over_0.3_bonds": 0, "Lowdin_charge_e": -0.84, "moment_added_to_the_cell_muB": 0.0, "charge_correction_eV": 0.05, "atoms": ["C 0.00 0.00 0.00", "In 2.09 0.74 0.00", "In 0.00 -2.22 0.00", "In -1.04 0.74 -1.82", "In -1.05 0.74 1.82", "P 1.18 -3.35 2.04", "P -2.35 -3.35 0.00", "P -3.54 0.01 -2.06", "P 1.18 -3.35 -2.04", "P -3.54 0.01 2.06", "P 3.55 0.01 2.04", "P 2.38 3.33 0.00", "P -1.19 3.33 2.06", "P 3.55 0.01 -2.04", "P -1.19 3.33 -2.06", "P -0.02 0.01 4.10", "P -0.02 0.01 -4.11"]}}, "run_times": ["r²SCAN relaxation of the host alone in the dipole's cell, with a search for lower electronic states, in our DFT code (576 atoms): 53 s on one H100.", "a search of a defect's sites and shapes, with the learned potential PET-MAD, 2 runs (576 atoms): 181 to 222 s each on 16 vCPUs (AMD EPYC).", "r²SCAN relaxation of the defect in the dipole's cell, with a search for lower electronic states, in our DFT code, 12 runs (576 atoms): 51 to 347 s each on one H100.", "relaxations with a learned potential, and not DFT, 6 runs (576 atoms): 2 to 8 s each on one shared H100.", "HSE06 single point of the defect in the dipole's cell, with a search for lower electronic states, in our DFT code (576 atoms): 144 s on one H100.", "HSE06 single point of the host alone in the dipole's cell, with a search for lower electronic states, in our DFT code (576 atoms): 116 s on one H100.", "r²SCAN relaxation of carriers that the clean core traps, in the dipole's cell, with a search for lower electronic states, in our DFT code, 2 runs (576 atoms): 64 to 370 s each on one H200.", "HSE06 single point of carriers that the clean core traps, in the dipole's cell, with a search for lower electronic states, in our DFT code (576 atoms): 123 s on one H100.", "dielectric-dependent r²SCAN hybrid single point of the defect in the dipole's cell, with a search for lower electronic states, in our DFT code (576 atoms): 161 s on one H100.", "dielectric-dependent r²SCAN hybrid single point of the host alone in the dipole's cell, with a search for lower electronic states, in our DFT code (576 atoms): 146 s on one H200.", "r²SCAN relaxation of the host alone in the perfect supercell, with a search for lower electronic states, in our DFT code (576 atoms): 46 s on one H100.", "r²SCAN relaxation of the defect in the perfect supercell, with a search for lower electronic states, in our DFT code, 3 runs (576 atoms): 51 to 104 s each on one H100.", "HSE06 single point of the defect in the perfect supercell, with a search for lower electronic states, in our DFT code (576 atoms): 135 s on one H100.", "HSE06 single point of the host alone in the perfect supercell, with a search for lower electronic states, in our DFT code (576 atoms): 111 s on one H200.", "dielectric-dependent r²SCAN hybrid single point of the defect in the perfect supercell, with a search for lower electronic states, in our DFT code (576 atoms): 164 s on one H100.", "dielectric-dependent r²SCAN hybrid single point of the host alone in the perfect supercell, with a search for lower electronic states, in our DFT code (576 atoms): 148 s on one H200."]}